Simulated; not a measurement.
{"formula": "C16H20Co3N14O12", "space_group": "P-1", "property": "relaxed structure and formation energy", "method": {"name": "r²SCAN+rVV10", "program": "dft", "known_error": "On molecular and organic crystals with hydrogen in our tests, none with a Hubbard U, it put 14 formation energies 0.1 eV per atom below their measured enthalpies, and made volumes 5% too small, on average. Its competing phases and elements may have used any of our builds. Put on one zero, their energies agreed within 0.13 meV per atom in nine of ten, but about one magnetic run in fifty ended in another state."}, "notes": ["The hull is built from a list of measured and predicted phases of these elements, in the same method. Most of those were relaxed by a learned potential and then loosely by DFT, which in a few left the potential's cell as it was.", "In our tests the cohesive energies of 22 transition metals missed by 0.4 eV per atom on average, and a compound carries its elements' errors in proportion.", "The formation energy leaves out zero-point energy, which matters with so much hydrogen.", "An organic compound can lie far above the hull and still keep, since its bonds change only over high barriers.", "The groups are judged by their atoms' distances, and leave out bonds to metals.", "A label such as Co1 counts that element's sites, in the structure's order.", "The formation energy is relative to ferromagnetic fcc Co (lower in r²SCAN+rVV10 than its usual form), graphite, O₂ molecules, N₂ molecules and H₂ molecules.", "Our list of phases has no other structure of this formula, so none was compared.", "r²SCAN makes azides too stable beside N₂. In our tests without dispersion, 11 metal azides all came out below their measured formation enthalpies (Gray and Waddington, 1956, Proc. R. Soc. Lond. A 235, 106), by 0.5 to 1.1 eV for each N₃ group. So an azide can seem stable though the real one would release energy by giving off N₂.", "Without a U, the gap in r²SCAN+rVV10 of a compound with moments on an open d shell can be several times too narrow.", "r²SCAN+rVV10 can choose the wrong magnetic order, or give one to a crystal that really has none."], "caution": "Some of these results are doubtful; see the notes after them.", "structure": {"cell": {"a": 8.348, "b": 8.762, "c": 9.898, "alpha": 105.59, "beta": 112.79, "gamma": 94.14}, "sites": [["Co", "1a", 0, 0, 0], ["Co", "2i", 0.0063, 0.0506, 0.6671], ["C", "2i", 0.1834, 0.3051, 0.9873], ["C", "2i", 0.2479, 0.8735, 0.8506], ["C", "2i", 0.2818, 0.4773, 0.0541], ["C", "2i", 0.3073, 0.5447, 0.9509], ["C", "2i", 0.3454, 0.5723, 0.2088], ["C", "2i", 0.3904, 0.7689, 0.8789], ["C", "2i", 0.432, 0.7313, 0.2547], ["C", "2i", 0.4547, 0.7922, 0.1475], ["O", "2i", 0.0259, 0.4522, 0.2815], ["O", "2i", 0.114, 0.2509, 0.0623], ["O", "2i", 0.1533, 0.7838, 0.4034], ["O", "2i", 0.1788, 0.2297, 0.8583], ["O", "2i", 0.1826, 0.89, 0.7191], ["O", "2i", 0.2168, 0.9377, 0.9647], ["N", "2i", 0.1359, 0.0277, 0.2301], ["N", "2i", 0.1562, 0.1186, 0.5501], ["N", "2i", 0.1862, 0.2561, 0.5567], ["N", "2i", 0.2195, 0.3898, 0.5648], ["N", "2i", 0.291, 0.0893, 0.2935], ["N", "2i", 0.3908, 0.6984, 0.9976], ["N", "2i", 0.4389, 0.1484, 0.3515], ["H", "2i", 0.0617, 0.3803, 0.2084], ["H", "2i", 0.0778, 0.425, 0.3767], ["H", "2i", 0.1028, 0.6672, 0.3572], ["H", "2i", 0.2041, 0.8083, 0.5151], ["H", "2i", 0.2591, 0.4784, 0.8293], ["H", "2i", 0.3292, 0.523, 0.293], ["H", "2i", 0.3638, 0.672, 0.773], ["H", "2i", 0.4823, 0.8083, 0.3737], ["H", "2i", 0.4761, 0.0861, 0.8221], ["H", "2i", 0.5204, 0.8447, 0.9191]], "relaxed_in": "r²SCAN+rVV10", "before_relaxation": {"source": "a measured one from the Crystallography Open Database", "space_group": "P-1", "cell": {"a": 8.527, "b": 8.921, "c": 10.156, "alpha": 104.64, "beta": 113.49, "gamma": 94.98}, "sites": [["Co", "1a", 0, 0, 0], ["Co", "2i", 0.0066, 0.0483, 0.6676], ["C", "2i", 0.1804, 0.3033, 0.9818], ["C", "2i", 0.2443, 0.8756, 0.8553], ["C", "2i", 0.2802, 0.4736, 0.0475], ["C", "2i", 0.3002, 0.5458, 0.9489], ["C", "2i", 0.3506, 0.5625, 0.1999], ["C", "2i", 0.3818, 0.7715, 0.8809], ["C", "2i", 0.4363, 0.7181, 0.2464], ["C", "2i", 0.4535, 0.7831, 0.1431], ["O", "2i", 0.0446, 0.454, 0.2829], ["O", "2i", 0.119, 0.2473, 0.0565], ["O", "2i", 0.1625, 0.794, 0.4042], ["O", "2i", 0.1703, 0.2338, 0.8541], ["O", "2i", 0.1865, 0.8987, 0.7295], ["O", "2i", 0.2108, 0.93, 0.9639], ["N", "2i", 0.1374, 0.0293, 0.2297], ["N", "2i", 0.1468, 0.1212, 0.5484], ["N", "2i", 0.1773, 0.259, 0.5592], ["N", "2i", 0.2117, 0.392, 0.5723], ["N", "2i", 0.2909, 0.0884, 0.2937], ["N", "2i", 0.3839, 0.6965, 0.9952], ["N", "2i", 0.4379, 0.144, 0.3541], ["H", "2i", 0.077, 0.403, 0.219], ["H", "2i", 0.092, 0.428, 0.362], ["H", "2i", 0.127, 0.695, 0.375], ["H", "2i", 0.216, 0.826, 0.5], ["H", "2i", 0.254, 0.488, 0.8468], ["H", "2i", 0.3399, 0.5172, 0.2698], ["H", "2i", 0.3546, 0.6902, 0.7864], ["H", "2i", 0.4823, 0.7788, 0.3477], ["H", "2i", 0.4865, 0.1127, 0.8253], ["H", "2i", 0.4965, 0.8361, 0.9147]]}}, "values": {"formation_energy_eV_per_atom": -0.36, "energy_above_hull_meV_per_atom": 257, "cohesive_energy_eV_per_atom": 4.77, "band_gap_eV": 1.26, "gap_is_direct": false, "least_direct_gap_eV": 1.28, "density_g_per_cm3": 2.05, "volume_Å3_per_atom": 9.69, "magnetic_order": "ferromagnetic", "kind_of_order_is_decided_in_this_method": false, "net_moment_μB_per_formula_unit": 9.0, "covalent_groups_of_non_metals_per_formula_unit": {"C8H6NO4": 2, "H2O": 4, "N3": 4}, "dimensions_of_bonding": 2, "is_polar": false, "nearest_neighbours_Å": {"O–H": 0.97, "C–H": 1.08, "N–N": 1.15, "C–O": 1.25, "C–N": 1.34, "C–C": 1.38, "Co–O": 2.02, "Co–N": 2.03}, "neighbours": {"Co1": "2 N at 2.05 Å and 4 O (2 at 2.06 and 2 at 2.15 Å) [CoN₂O₄ octahedron, angles 86 to 94°]", "Co2": "3 O (1 at 2.02, 1 at 2.11 and 1 at 2.12 Å) and 3 N (1 at 2.03, 1 at 2.10 and 1 at 2.16 Å) [CoO₃N₃ octahedron, angles 85 to 96°; 2 more N at 2.85 to 2.89 Å]", "C1 and C2": "2 O at 1.25 to 1.26 Å (127 to 128° apart) and 1 C at 1.50 to 1.54 Å", "C3": "3 C (1 at 1.38, 1 at 1.39 and 1 at 1.50 Å)", "C4 and C8": "1 H at 1.08 Å, 1 N at 1.34 to 1.35 Å and 1 C at 1.38 Å (N–C–C 120 to 121°)", "C5 and C7": "1 H at 1.08 Å and 2 C at 1.38 to 1.39 Å (C–C–C 119 to 120°)", "C6": "2 H at 1.09 Å (109° apart), 1 N at 1.47 Å and 1 C at 1.54 Å (N–C–C 109°)", "O1": "2 H at 0.98 Å (105° apart)", "O2, O4, O5 and O6": "1 C at 1.25 to 1.26 Å and 1 Co at 2.02 to 2.15 Å (C–O–Co 122 to 136°)", "O3": "2 H at 0.97 and 0.98 Å (107° apart) and 1 Co at 2.11 Å", "N1 and N2": "1 N at 1.19 to 1.20 Å and 2 Co at 2.03 to 2.16 Å", "N3 and N5": "2 N at 1.15 to 1.20 Å (178 to 179° apart)", "N4 and N7": "1 N at 1.15 to 1.16 Å", "N6": "3 C (1 at 1.34, 1 at 1.35 and 1 at 1.47 Å)", "H1 and H3": "1 O at 0.98 Å, facing 1 O at 1.79 to 1.80 Å (O–H···O 176°)", "H2": "1 O at 0.98 Å, facing 1 N at 1.90 Å (O–H···N 169°)", "H4": "1 O at 0.97 Å, facing 1 O at 2.04 Å (O–H···O 150°)", "H5, H6, H7, H8, H9 and H10": "1 C at 1.08 to 1.09 Å"}, "shortest_distances_of_other_pairs_Å": {"Co–Co": 3.14}, "lowest_mixture_of_other_formulas": [{"formula": "NH4CH2O2N", "space_group": "Ibam", "share_of_atoms": 0.564, "formation_energy_eV_per_atom": -0.731, "structure_is_from": "the Materials Project"}, {"formula": "C", "share_of_atoms": 0.183}, {"formula": "N2", "space_group": "P4_2/mnm", "share_of_atoms": 0.113, "formation_energy_eV_per_atom": -0.047, "structure_is_from": "the Materials Project"}, {"formula": "Co3O4", "space_group": "Fd-3m", "share_of_atoms": 0.079, "formation_energy_eV_per_atom": -1.409, "structure_is_from": "the Materials Project"}, {"formula": "CoCO3", "space_group": "R-3c", "share_of_atoms": 0.061, "formation_energy_eV_per_atom": -1.426, "structure_is_from": "the Materials Project"}], "energy_above_that_mixture_meV_per_atom": 257}, "measured": ["Measured at an unlisted temperature: a = 8.527 Å, b = 8.921 Å, c = 10.156 Å, α = 104.64°, β = 113.49° and γ = 94.98° (Chem.Commun., 2011; COD 7106450). The relaxed volume is 6.0% smaller. In the measured cell, the relaxed fractional coordinates put every atom but H within 0.16 Å of its measured place, and every H within 0.33 Å. A measured place of H is often rough, above all where it was found with X-rays, which hardly see H and put it too near the atom that it is bonded to."], "notes_on_the_results": {"notes": ["DFT reaches this structure both by itself and after a learned potential has taken the relaxation's first steps. No distortion of lower symmetry was looked for, except any that an order of spins or orbitals brings, so the crystal may be unstable against one.", "Its volume ends 6% smaller than in the measured structure from which it began. The calculation leaves out thermal and zero-point expansion.", "Through its 4 O and 2 N, Co1 shares corners with 2 Co (Co–N–Co 116°). Through its 3 O and 3 N, Co2 shares an edge with 1 Co, and a corner with 1 Co (Co–N–Co 116°). That count leaves out C.", "The strongest bonds, judged by their lengths, form layers and separate H₂O groups, and the shortest contact between those is O–H at 1.79 Å. Between atoms other than H it is O–O at 2.78 Å.", "The magnetic order is undecided, since the lowest states are too close to rank with confidence.", "The band gap is indirect, from the zone-boundary point k = (0, 0.5, 0) to Γ. Both edges of the gap belong to the minority spin. The least direct gap within one spin lies at Γ. Here k is in the reciprocal axes of the conventional cell."]}, "run_times": {"relaxation_and_ground_state": ["The learned potential PET-OMat, first guess at the structure, which DFT may not use (65 atoms): 29 s on 4 vCPUs (Intel Xeon).", "r²SCAN+rVV10 single point, 27 runs: from 10 s (65 atoms, 18 k-points, light settings) to 90 s (130 atoms, 9 k-points, spin-polarised, light settings) on 16 vCPUs (AMD EPYC), summing to 16 min.", "r²SCAN+rVV10 relaxation, 8 runs (spin-polarised): from 60 s (65 atoms, 12 k-points, 12 steps) to 7.5 min (65 atoms, 96 k-points, 7 steps) on 16 vCPUs (AMD EPYC), summing to 29 min.", "r²SCAN+rVV10 single point with band energies, 2 runs (65 atoms, 96 k-points, spin-polarised): 2.8 min (bands at 37 k-points) and 3.2 min (bands at 77 k-points) on 16 vCPUs (AMD EPYC).", "Together these used 14 vCPU-hours."]}}